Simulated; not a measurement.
{"formula": "Sr2Cu2ZnO2S2", "space_group": "I4/mmm", "property": "surface energy and band edges", "of": {"face": "(1 0 1)", "termination": "half a plane of ZnO, with S at 0.68 Å beneath it as cut"}, "method": {"name": "r²SCAN on a slab, with HSE06 for the band edges that are marked so", "program": "dft", "known_error": "In our tests on ten faces, ionisation energies were on average 0.4 eV off in HSE06 and 0.8 in r²SCAN, and up to 1.1 and 1.7 too low (MgO), and seven faces' affinities 0.3 and 0.4 eV off on average, and up to 0.9 and 1.2; the surface energy is untested."}, "notes": ["The band edges are the crystal's own, and leave out the face's states in the gap.", "The cut leaves half of one plane on each side, and a face that ends in a whole plane can have very different values.", "The slab is bare and stoichiometric. A learned potential (PET-OMat) chose its cut and starting positions, from which r²SCAN relaxed it, with its middle held. A reconstruction may have been missed.", "The remaining notes are on the crystal's structure and ground state.", "r²SCAN puts Cu's and Ag's filled d levels too high, so such a compound's gap is typically 0.6 to 1.1 eV too narrow, and can close."], "structure": {"cell": {"a": 3.99, "c": 17.769}, "sites": [["Sr", "4e", 0, 0, 0.4081], ["Cu", "4d", 0, 0.5, 0.25], ["Zn", "2a", 0, 0, 0], ["O", "4c", 0, 0.5, 0], ["S", "4e", 0, 0, 0.1737]], "relaxed_in": "r²SCAN", "starting_structure": "a calculated one from the Materials Project", "slab": {"atoms": 90, "thickness_A": 19.5, "surface_cell": {"a": 3.99, "b": 18.21, "gamma": 90.0}}}, "values": {"surface_energy_J_per_m2": 0.84, "ionisation_energy_eV": 4.1, "electron_affinity_eV": 2.83, "ionisation_energy_hse06_eV": 4.84, "electron_affinity_hse06_eV": 2.55, "gap_at_face_eV": 1.12, "empty_surface_states_below_conduction_bottom_eV": 0.16, "tensile_surface_stress_averaged_over_directions_N_per_m": 1.3, "outer_atoms_move_out_from_slab_middle_A": {"O": -0.02, "Zn": -0.06}}, "ground_state": {"method": "r²SCAN", "program": "dft", "energy_above_hull_meV_per_atom": 76, "magnetic_order": "none"}, "notes_on_the_results": {"notes": ["The cut breaks 11.0 Sr–S (3.17 Å), 5.5 Cu–S (2.41 Å), 5.5 Sr–O (2.58 Å) and 2.8 Zn–O (2.00 Å) bonds per nm², besides 5.5 Cu–Cu (2.82 Å) and 2.8 Zn–S (3.09 Å) contacts, for the two new faces together.", "Another cut of this face gives 0.83 J/m², as the mean of its two sides."]}, "run_times": {"this_property": ["The learned potential PET-OMat, first guess at the structure, which DFT may not use (9 atoms): 7 s on 4 vCPUs (AMD EPYC).", "The learned potential PET-OMat, screening and relaxations of candidate slabs, 4 runs (at most 128 atoms): from 45 s (1 face) to 6.2 min (13 faces) on 16 vCPUs (Intel Xeon), summing to 10 min.", "r²SCAN single point, 13 runs (cell with vacuum): from 20 s (54 atoms, 4 k-points) to 5.2 min (90 atoms, 12 k-points) on 16 vCPUs (Intel Xeon), summing to 15 min.", "r²SCAN single point, 15 runs: from 11 s (9 atoms, 108 k-points) to 90 s (27 atoms, 18 k-points, cell with vacuum) on 4 vCPUs (Intel Xeon), summing to 9.1 min.", "r²SCAN relaxation in a fixed cell, 12 runs (cell with vacuum): from 9 s (18 atoms, 25 k-points, 4 steps) to 99 s (54 atoms, 10 k-points, 5 steps) on 16 vCPUs (Intel Xeon), summing to 11 min.", "r²SCAN single point with band energies, 6 runs (cell with vacuum): from 43 s (27 atoms, 36 k-points, bands at 39 k-points) to 3.1 min (108 atoms, 6 k-points, bands at 15 k-points) on 16 vCPUs (Intel Xeon), summing to 13 min.", "r²SCAN single point with band energies, 2 runs (9 atoms, bands at 1 k-point): 6 s (64 k-points) and 8 s (147 k-points) on 4 vCPUs (Intel Xeon).", "HSE06 single point with band energies (9 atoms, 147 k-points, bands at 1 k-point): 19 s on 16 vCPUs (Intel Xeon).", "HSE06 single point, 6 runs (cell with vacuum): from 29 s (18 atoms, 16 k-points) to 5.5 min (72 atoms, 4 k-points) on 16 vCPUs (Intel Xeon), summing to 15 min.", "Together these used 17 vCPU-hours.", "These runs were for 6 cuts of its faces together."]}}